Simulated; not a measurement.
{"formula": "CuSO4", "space_group": "Pban", "property": "magnetic ground state among collinear orders", "method": {"name": "r²SCAN+U+rVV10 (U = 3 eV on Cu)", "program": "dft", "known_error": "It can choose the wrong order, or give one to a crystal that really has none, and on three antiferromagnets of divalent Cu in our tests, r²SCAN with a U made the strongest coupling 1.3 to 1.9 times the measured one. Its competing phases and elements may have used any of our builds. Put on one zero, their energies agreed within 0.13 meV per atom in nine of ten, but about one magnetic run in fifty ended in another state."}, "notes": ["The moments are spins alone, and a site's is that within a sphere whose radius is about 0.4 of its atom's shortest bond.", "In our tests on ten oxides and oxychlorides of divalent Cu, the gap in r²SCAN with a U missed measured ones by 0.4 eV on average, and was from 1.0 too narrow to 0.4 too wide."], "caution": "Some of these results are doubtful; see the notes after them.", "values": {"magnetic_order": "antiferromagnetic", "kind_of_order_is_decided_in_this_method": true, "net_moment_μB_per_formula_unit": 0.0, "site_moments_μB": {"Cu": [0.72, -0.72], "O": [0.04, -0.04]}, "list_of_orders": [{"order": "the ground state's order (spins opposed in all of the Cu–Cu pairs at 4.18 Å, none at 4.25 Å and all at 4.41 Å)", "energy_meV_per_magnetic_atom": -10.3}, {"order": "spins opposed in all of the Cu–Cu pairs at 4.18 Å, none at 4.25 Å and half at 4.41 Å", "energy_meV_per_magnetic_atom": -10.2}, {"order": "spins opposed in none of the Cu–Cu pairs at 4.18 Å, all at 4.25 Å and half at 4.41 Å", "energy_meV_per_magnetic_atom": -10.2}, {"order": "spins opposed in all of the Cu–Cu pairs at 4.18 Å, none at 4.25 Å and none at 4.41 Å", "energy_meV_per_magnetic_atom": -10.2}, {"order": "parallel spins", "energy_meV_per_magnetic_atom": 0}]}, "structure": {"origin_choice": 2, "cell": {"a": 4.248, "b": 7.73, "c": 4.182}, "sites": [["Cu", "2a", 0.25, 0.25, 0], ["S", "2c", 0.75, 0.25, 0.5], ["O", "8m", 0.0481, 0.6405, 0.2941]], "relaxed_in": "r²SCAN+U+rVV10 (U = 3 eV on Cu)", "starting_structure": "a calculated one from the Alexandria database"}, "ground_state": {"method": "r²SCAN+U+rVV10", "program": "dft", "energy_above_hull_meV_per_atom": 89}, "notes_on_the_results": {"notes": ["By their coarse meshes of k-points, the list's energies can be several meV off.", "The crystal lies 89 meV per atom above another structure of this formula, a measured one (COD 9009830) in space group Pnma.", "Spins are opposed in all of the Cu–Cu pairs at 4.18 Å and in none at 4.25 Å.", "This is the lowest state found from 14 collinear starts. The list's distances and energies, per Cu, are from rougher runs with fewer k-points, on the structure relaxed from parallel spins. With the two compared states relaxed and with the full k-points, this state lies 10.1 meV per Cu below parallel spins. The list leaves out further states, from −0.7 up.", "The electrons with a U may settle in several states, and this is the lowest that a search found in this cell."]}}